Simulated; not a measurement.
{"formula": "Ca8PdPt2", "space_group": "Cm", "property": "electric field gradients and quadrupole couplings", "method": {"name": "r²SCAN", "program": "our DFT code", "known_error": "These runs use's own PAW data, which differ from the ground state's."}, "notes": ["The gradients are for atoms at rest. Vzz is the tensor's principal value of largest size. A coupling is the size of eQVzz/h, for the isotope's tabulated quadrupole moment Q (Stone, IAEA, INDC(NDS)-0833, 2021). A site's number counts its element's sites in the structure's order.", "Spin–orbit coupling is left out, which can move the gradients at and beside Pt. In our tests it moved some heavy elements' by next to nothing, and Bi's in Bi₂Se₃ by over half.", "We haven't compared a gradient at Pt with measurement, so the known error doesn't cover it."], "caution": "Some of these results are doubtful; see the notes after them.", "structure": {"cell": {"a": 8.789, "b": 12.894, "c": 6.121, "beta": 106.78}, "sites": [["Ca", "2a", 0, 0, 0], ["Ca", "2a", 0.2712, 0, 0.6068], ["Ca", "4b", 0.13, 0.2791, 0.7953], ["Ca", "4b", 0.3363, 0.3673, 0.3812], ["Ca", "4b", 0.4319, 0.1339, 0.1929], ["Pd", "2a", 0.6317, 0, 0.9774], ["Pt", "4b", 0.1389, 0.1853, 0.3073]], "relaxed_in": "r²SCAN", "starting_structure": "a calculated one from the Alexandria database"}, "values": {"sites": {"Ca1": {"Vzz_1e21_V_per_m2": 1.77, "asymmetry": 0.54, "isotope": "43Ca", "quadrupole_coupling_size_MHz": 1.74, "highest_NQR_line_MHz": 0.363}, "Ca2": {"Vzz_1e21_V_per_m2": 2.76, "asymmetry": 0.17, "isotope": "43Ca", "quadrupole_coupling_size_MHz": 2.73, "highest_NQR_line_MHz": 0.583}, "Ca3": {"Vzz_1e21_V_per_m2": -2.49, "asymmetry": 0.94, "isotope": "43Ca", "quadrupole_coupling_size_MHz": 2.46, "highest_NQR_line_MHz": 0.477}, "Ca4": {"Vzz_1e21_V_per_m2": 1.78, "asymmetry": 0.8, "isotope": "43Ca", "quadrupole_coupling_size_MHz": 1.75, "highest_NQR_line_MHz": 0.35}, "Ca5": {"Vzz_1e21_V_per_m2": 3.44, "asymmetry": 0.44, "isotope": "43Ca", "quadrupole_coupling_size_MHz": 3.39, "highest_NQR_line_MHz": 0.713}, "Pd": {"Vzz_1e21_V_per_m2": -4.2, "asymmetry": 0.97, "isotope": "105Pd", "quadrupole_coupling_size_MHz": 67.1, "highest_NQR_line_MHz": 17.8}, "Pt": {"Vzz_1e21_V_per_m2": -15.8, "asymmetry": 0.23, "Vzz_axis": "at 79° to its shortest bond (to Ca)"}}}, "ground_state": {"method": "r²SCAN", "program": "our DFT code", "energy_above_hull_meV_per_atom": 78, "magnetic_order": "none"}, "notes_on_the_results": {"notes": ["By Löwdin's projections in our DFT code, Pt's d orbitals hold 9.20 electrons, and dxy + dx²−y² − (dxz + dyz)/2 − dz² is −0.02, with z along the axis of Vzz. These counts move charge from anions to cations, so they compare only between sites with like neighbours, and to about 0.03 electron. A positive imbalance makes Vzz more positive, but uneven p orbitals, which aren't counted, often outweigh it.", "The gradient at Pd and Pt is what is left of large parts that cancel. In our repeats of gradients over 0.3 × 10²¹ V/m² that passed our other checks, our DFT code's and VASP's sizes differed by over a quarter at 3 of 36 sites of Pd.", "At Ca1, Ca2, Ca3, Ca4, Ca5 and Pd, a coarser mesh of k-points may change the gradient by up to a quarter, or by 0.04 × 10²¹ V/m² where it is small.", "Where the asymmetry is near 1, Vzz's sign and axis say little."]}, "run_times": {"this_property": ["Our DFT code, r²SCAN single point with electric field gradients (11 atoms, 640 k-points): 5.7 min on 4 vCPUs (Intel Xeon).", "Our DFT code, r²SCAN single point with electric field gradients on a coarser k-mesh as a check (11 atoms, 288 k-points): 1.9 min on 4 vCPUs (Intel Xeon).", "Our DFT code, r²SCAN single point (11 atoms, 288 k-points): 29 s on 16 vCPUs (AMD EPYC).", "Together these used 38 vCPU-minutes."]}}